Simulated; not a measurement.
{"formula": "AgBiIn4S8", "space_group": "R3m", "property": "infrared spectrum", "method": {"name": "r²SCAN, from the harmonic vibrations at Γ and the Born charges", "program": "dft", "known_error": "In our tests of r²SCAN on 200 measured infrared and Raman lines of 41 crystals, half of the frequencies were within 1.6% and nine in ten within 7%, soft ones worst, but no intensity was compared with a measurement."}, "notes": ["By symmetry, the optical modes are 10A1 + 13E, seen in both Raman and infrared spectra; and 3A2, seen in neither.", "Only a few kinds of bond are examined in naming a mode's motion, so it may also stretch others.", "The lines are at their harmonic, transverse frequencies. Stability away from Γ wasn't calculated. Intensities are areas, averaged over directions and for a mole of the formula as it's written. A relative one has the largest as 100, and is null where symmetry forbids the line. Brackets give the direction of the field that is absorbed. Only the main shares of the kinetic energy are given.", "r²SCAN can greatly overstate the polar distortion of a salt of Pb or Bi, and the frequencies and the static permittivity may then be well off.", "The values leave out spin–orbit coupling.", "The remaining notes are on the crystal's structure and ground state.", "r²SCAN puts Cu's and Ag's filled d levels too high, so such a compound's gap is typically 0.6 to 1.1 eV too narrow, and can close."], "values": {"infrared_active_lines": 23, "strongest_line_cm-1": 200, "its_intensity_km_per_mol": 2567, "total_intensity_km_per_mol": 6159, "highest_polar_longitudinal_frequency_cm-1": 342, "lines": [{"frequency_cm-1": 40, "symmetry": "E (⊥ c)", "relative_intensity": 0, "raman_active": true, "kinetic_energy": "In 48%, Bi 39%"}, {"frequency_cm-1": 45, "symmetry": "A2", "relative_intensity": null, "raman_active": false, "kinetic_energy": "In 84%, S 16%"}, {"frequency_cm-1": 60, "symmetry": "A1 (∥ c)", "relative_intensity": 0, "raman_active": true, "kinetic_energy": "Ag 39%, Bi 36%, In 16%"}, {"frequency_cm-1": 64, "symmetry": "E (⊥ c)", "relative_intensity": 0, "raman_active": true, "kinetic_energy": "Ag 60%, In 31%"}, {"frequency_cm-1": 74, "symmetry": "E (⊥ c)", "relative_intensity": 0, "raman_active": true, "kinetic_energy": "In 72%, Bi 20%"}, {"frequency_cm-1": 83, "symmetry": "A1 (∥ c)", "relative_intensity": 0, "raman_active": true, "kinetic_energy": "In 48%, Ag 36%"}, {"frequency_cm-1": 88, "symmetry": "E (⊥ c)", "relative_intensity": 1, "raman_active": true, "kinetic_energy": "In 70%, Ag 18%"}, {"frequency_cm-1": 146, "symmetry": "E (⊥ c)", "relative_intensity": 0, "raman_active": true, "kinetic_energy": "In 66%, S 19%"}, {"frequency_cm-1": 148, "symmetry": "A1 (∥ c)", "relative_intensity": 2, "raman_active": true, "kinetic_energy": "In 65%"}, {"frequency_cm-1": 163, "symmetry": "A1 (∥ c)", "relative_intensity": 58, "raman_active": true, "kinetic_energy": "S 69%, In 21%"}, {"frequency_cm-1": 168, "symmetry": "A2", "relative_intensity": null, "raman_active": false, "kinetic_energy": "S 99%", "motion": "stretches In–S"}, {"frequency_cm-1": 168, "symmetry": "E (⊥ c)", "relative_intensity": 2, "raman_active": true, "kinetic_energy": "S 95%", "motion": "stretches In–S"}, {"frequency_cm-1": 171, "symmetry": "A1 (∥ c)", "relative_intensity": 2, "raman_active": true, "kinetic_energy": "In 74%"}, {"frequency_cm-1": 189, "symmetry": "E (⊥ c)", "relative_intensity": 0, "raman_active": true, "kinetic_energy": "S 88%"}, {"frequency_cm-1": 200, "symmetry": "E (⊥ c)", "relative_intensity": 100, "raman_active": true, "kinetic_energy": "S 77%, In 21%", "motion": "stretches In–S"}, {"frequency_cm-1": 209, "symmetry": "E (⊥ c)", "relative_intensity": 6, "raman_active": true, "kinetic_energy": "S 87%", "motion": "stretches In–S"}, {"frequency_cm-1": 218, "symmetry": "A1 (∥ c)", "relative_intensity": 2, "raman_active": true, "kinetic_energy": "S 85%", "motion": "stretches In–S"}, {"frequency_cm-1": 224, "symmetry": "A2", "relative_intensity": null, "raman_active": false, "kinetic_energy": "S 85%, In 15%", "motion": "stretches In–S"}, {"frequency_cm-1": 247, "symmetry": "E (⊥ c)", "relative_intensity": 1, "raman_active": true, "kinetic_energy": "S 93%", "motion": "stretches In–S"}, {"frequency_cm-1": 263, "symmetry": "E (⊥ c)", "relative_intensity": 1, "raman_active": true, "kinetic_energy": "S 94%"}, {"frequency_cm-1": 264, "symmetry": "A1 (∥ c)", "relative_intensity": 19, "raman_active": true, "kinetic_energy": "S 92%", "motion": "stretches In–S"}, {"frequency_cm-1": 286, "symmetry": "E (⊥ c)", "relative_intensity": 38, "raman_active": true, "kinetic_energy": "S 90%", "motion": "stretches In–S"}, {"frequency_cm-1": 302, "symmetry": "E (⊥ c)", "relative_intensity": 3, "raman_active": true, "kinetic_energy": "S 91%", "motion": "stretches Ag–S and In–S"}, {"frequency_cm-1": 302, "symmetry": "A1 (∥ c)", "relative_intensity": 1, "raman_active": true, "kinetic_energy": "S 91%", "motion": "stretches Ag–S and In–S"}, {"frequency_cm-1": 326, "symmetry": "A1 (∥ c)", "relative_intensity": 0, "raman_active": true, "kinetic_energy": "S 97%", "motion": "stretches In–S"}, {"frequency_cm-1": 342, "symmetry": "A1 (∥ c)", "relative_intensity": 0, "raman_active": true, "kinetic_energy": "S 98%", "motion": "stretches In–S and Ag–S"}]}, "structure": {"cell": {"a": 7.782, "c": 19.203}, "sites": [["Ag", "3a", 0, 0, 0], ["Bi", "3a", 0, 0, 0.3663], ["In", "3a", 0, 0, 0.7494], ["In", "9b", 0.1595, 0.8405, 0.2069], ["S", "3a", 0, 0, 0.1308], ["S", "3a", 0, 0, 0.6152], ["S", "9b", 0.1611, 0.8389, 0.4648], ["S", "9b", 0.1732, 0.8268, 0.9487]], "relaxed_in": "r²SCAN", "starting_structure": "a calculated one from the Alexandria database"}, "ground_state": {"method": "r²SCAN", "program": "dft", "energy_above_hull_meV_per_atom": 22, "magnetic_order": "none"}, "notes_on_the_results": {"notes": ["The Born charges, as means over directions and each element's atoms, are 1.06 for Ag, 4.26 for Bi, 3.51 for In and −2.42 for S. A line's dipole needn't follow from the mean Born charges, since their principal values run from 3.65 to 5.47 for Bi, from 2.83 to 4.51 for In and from −3.60 to −1.73 for S."]}, "run_times": {"this_property": ["r²SCAN DFPT Γ-point phonons, permittivity and Born charges with their ground state (14 atoms, 5×5×5 k-mesh, 7×7×7 k-mesh for the density and further k-points of its own for the field's response): 4.2 min on 16 vCPUs (Intel Xeon)."]}}